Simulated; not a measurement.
{"formula": "Cs5AgO2Se", "space_group": "P4/mmm", "property": "band gap under pressure", "method": {"name": "r²SCAN+rVV10, from cells of slightly less and more volume with the shape and atoms relaxed, at 0 K", "program": "dft", "known_error": "In our tests of r²SCAN on nine mostly stiff crystals without moments, the gap's dE/d ln V was on average 1.0 eV from the measured one and its dE/dP 7 meV per GPa, though a soft crystal's error per GPa can be many times that."}, "notes": ["The remaining notes are on the crystal's structure and ground state.", "r²SCAN+rVV10 puts Cu's and Ag's filled d levels too high, so such a compound's gap is typically 0.6 to 1.1 eV too narrow, and can close."], "caution": "Some of these results are doubtful; see the notes after them.", "values": {"gap_slope_with_pressure_meV_per_GPa": -20.3, "gap_slope_with_log_volume_eV": 0.46, "least_direct_gap_slope_with_log_volume_eV": -0.56, "hydrostatic_bulk_modulus_GPa": 22.6}, "structure": {"cell": {"a": 5.81, "c": 9.748}, "sites": [["Cs", "1a", 0, 0, 0], ["Cs", "4i", 0, 0.5, 0.2546], ["Ag", "1b", 0, 0, 0.5], ["O", "2g", 0, 0, 0.2944], ["Se", "1c", 0.5, 0.5, 0]], "relaxed_in": "r²SCAN+rVV10", "starting_structure": "a calculated one from the Alexandria database"}, "ground_state": {"method": "r²SCAN+rVV10", "program": "dft", "energy_above_hull_meV_per_atom": 19, "band_gap_eV": 1.35, "magnetic_order": "none"}, "notes_on_the_results": {"notes": ["With 2% less and more volume (steps of 0.02 in ln V), and the shape and atoms relaxed, the pressure changes by +0.47 and −0.43 GPa, which is a bulk modulus of 22.6 GPa. Each 1% of volume changes a by 0.39% and c by 0.22%.", "The r²SCAN+rVV10 gap changes by −12 meV when squeezed and by +6 meV when stretched, so dE/d ln V is 0.46 eV and dE/dP is −20.3 meV per GPa. The two sides differ, so that slope is rough.", "The least direct gap changes by +8 meV when squeezed and by −15 meV when stretched, so its dE/d ln V is −0.56 eV and its dE/dP is 24.8 meV per GPa. The two sides differ, so that slope is rough.", "A slope of under 1 eV in the volume is within the method's error, so even its sign is unsure."]}, "run_times": {"this_property": ["r²SCAN+rVV10 relaxation in a fixed cell, 7 runs (9 atoms, 128 k-points): from 5 s (2 steps) to 9 s (3 steps) on 16 vCPUs, summing to 45 s.", "r²SCAN+rVV10 single point with band energies, 3 runs (9 atoms, 36 k-points, bands at 46 k-points): 10 to 11 s each on 4 vCPUs (AMD EPYC), summing to 31 s.", "Together these used 14 vCPU-minutes."]}}